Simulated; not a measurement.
{"formula": "W3Mo", "space_group": "P4/mmm", "property": "surface energy and work function", "of": {"face": "(1 1 0)", "terminations": ["WMo, with 2 W at 1.58 Å beneath it as cut", "2 W, with WMo at 1.58 Å beneath it as cut"]}, "method": {"name": "r²SCAN on a slab", "program": "dft", "known_error": "In our r²SCAN tests, work functions were 0.2 eV too low on average and up to 0.7 (37 faces of 16 crystals), and five elements' mean surface energies within 21% of measurement; compounds' are untested."}, "notes": ["The surface stress is rough: in our test on one face of a metal, it went from 0.8 to 1.9 N/m with the mesh and the thickness.", "The cut breaks 30.0 W–Mo (2.74 to 3.16 Å) and 30.0 W–W (2.74 to 3.16 Å) bonds per nm², for the two new faces together.", "The slab's two sides differ, so its energy and stress are their means, and any pair of numbers is in the order of the terminations.", "The slab is bare and stoichiometric. A learned potential (PET-OMat) chose its cut and starting positions, from which r²SCAN relaxed it, with its middle held. A reconstruction may have been missed, and no other thickness was tried.", "The values leave out spin–orbit coupling."], "structure": {"cell": {"a": 4.475, "c": 3.164}, "sites": [["W", "1a", 0, 0, 0], ["W", "2e", 0, 0.5, 0.5], ["Mo", "1c", 0.5, 0.5, 0]], "relaxed_in": "r²SCAN", "starting_structure": "a calculated one from the Alexandria database", "slab": {"atoms": 20, "thickness_A": 15.8, "surface_cell": {"a": 3.16, "b": 6.33, "gamma": 90.0}}}, "values": {"mean_surface_energy_J_per_m2": 4.17, "work_function_eV": [3.96, 4.18], "mean_tensile_surface_stress_averaged_over_directions_N_per_m": 3.0, "outer_atoms_move_out_from_slab_middle_A": [{"W": -0.16, "Mo": -0.15}, {"W": -0.13}]}, "ground_state": {"method": "r²SCAN", "program": "dft", "energy_above_hull_meV_per_atom": 3, "magnetic_order": "none"}, "notes_on_the_results": {"notes": ["Another cut of this face gives 4.1 J/m², as the mean of its two sides.", "Another cut of this face gives 3.85 J/m²."]}, "run_times": {"this_property": ["The learned potential PET-OMat, first guess at the structure, which DFT may not use (4 atoms): 10 s on 4 vCPUs (AMD EPYC).", "The learned potential PET-OMat, screening and relaxations of candidate slabs, 3 runs (at most 112 atoms): from 33 s (1 face) to 67 s (13 faces) on 16 vCPUs (Intel Xeon), summing to 2.3 min.", "r²SCAN relaxation in a fixed cell, 6 runs (cell with vacuum): from 19 s (12 atoms, 108 k-points, 5 steps) to 2.4 min (40 atoms, 45 k-points, 7 steps) on 16 vCPUs (AMD EPYC), summing to 7.8 min.", "r²SCAN single point, 8 runs: from 14 s (8 atoms, 1,911 k-points) to 2.8 min (40 atoms, 90 k-points, cell with vacuum) on 16 vCPUs (AMD EPYC), summing to 7.8 min.", "r²SCAN single point, 4 runs: from 13 s (4 atoms, 3,549 k-points) to 46 s (8 atoms, 1,701 k-points) on 4 vCPUs (AMD EPYC), summing to 1.7 min.", "Together these used 4.9 vCPU-hours.", "These runs were for 6 cuts of its faces together."]}}